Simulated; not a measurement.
{"formula": "MgNiGe", "space_group": "Pnma", "property": "Bader charges", "method": {"name": "r²SCAN, with Bader's analysis of the density", "program": "our DFT code", "known_error": "In our tests on over 100 crystals, our DFT code's and VASP's mean charges of an element differed by 0.01 e in the median, and by about 0.3 e at most, in perchlorates, where our DFT code's match a calculation with all the electrons."}, "notes": ["A Bader charge is not an oxidation state: in a salt it's usually smaller, and in an alloy it also counts how the atoms share the space.", "Our own script averages the atoms' charges, and gives any maximum of the density on a bond between two like atoms of a non-metal or metalloid to those atoms.", "Electrons between the atoms, as in an electride, count as an atom's unless the density has a maximum there."], "values": {"mean_charges_e": {"Mg": 1.62, "Ni": -0.68, "Ge": -0.94}, "mean_basin_volumes_Å3": {"Mg": 5.9, "Ni": 16.5, "Ge": 22.5}}, "structure": {"cell": {"a": 6.45, "b": 4.044, "c": 6.878}, "sites": [["Mg", "4c", 0.0036, 0.25, 0.1886], ["Ni", "4c", 0.3464, 0.25, 0.9444], ["Ge", "4c", 0.2094, 0.25, 0.6175]], "relaxed_in": "r²SCAN", "starting_structure": "a measured one from the Crystallography Open Database"}, "ground_state": {"method": "r²SCAN", "program": "our DFT code", "energy_above_hull_meV_per_atom": 0, "magnetic_order": "none"}, "run_times": {"this_property": ["Our DFT code, r²SCAN single point with Bader charges (12 atoms, 480 k-points): 37 s on 4 vCPUs (AMD EPYC)."]}}